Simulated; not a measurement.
{"material": "NbN on Ge(110)", "family": "metallic compounds on silicon and germanium", "design": {"semiconductor": "Ge", "face": "(110)", "contact": "NbN"}, "name": "NbN on Ge(110)", "semiconductor": "Ge", "semiconductor_face": "(110)", "contact": "NbN", "contact_structure": "rock salt", "contact_space_group": "Fm-3m", "spin": "none, so any magnetic order is left out", "terminating_element": null, "segregated_element": null, "method": "Periodic cells of alternating semiconductor and contact, each with two interfaces and its own orientation of the contact, which takes the strain. The learned potential PET-MAD chose each cell's endings and arrangement. Our DFT code then relaxed all but the semiconductor's middle in r²SCAN (PAW, 480 eV). A barrier joins r²SCAN's Fermi level to the bulk's HSE06 band edges through the electrostatic potential in that middle, with spin–orbit coupling in the valence edge. It and the interface energy are means of the cell's two interfaces. The interface energy is against the bulk semiconductor and a bulk supercell of the strained contact that is free to distort, at the chemical potentials given, which are in the middle of any range that is left free, and against the pure element for any added atoms. That supercell has the area in which the cell was searched, and is at least 8 Å thick. The interface energy with no reservoir has each cell at the potentials that favour it least, of those that the two crystals allow. A relaxation has settled once its forces are under 0.12 eV/Å and the next step promises under 0.03 eV, or once they are under 0.35 eV/Å and two steps have gained under 0.03 eV.", "check_against_measurements": {"summary": "This method failed its comparison with measurements on such contacts. Against published barriers of 12 compound contacts on Si and Ge, half of them sputtered nitrides and most with one reading, it was 0.30 eV off (root mean square). The difference between two contacts was 0.36 eV off, which is worse than the 0.26 eV of predicting none, and had the right sign in only 7 of 18 pairs that differ by 0.2 eV or more. Three of the nitrides, including the worst miss, had an amorphous layer at the interface, which the calculation lacks, but it fails without them too. SiGe and interface energies are unchecked. So these values are this method's, and aren't known to be a real contact's.", "properties": {}}, "known_limit": "In the comparison with measurements, six of the seven contacts on Ge whose electron barriers were calculated under 0.35 eV measure 0.49 to 0.60 eV. So a low calculated electron barrier on Ge, or a high one for holes, is probably not a real contact's.", "notes": ["every interface is clean and at 0 K; the search lets the outer 3 to 4 Å of each crystal mix, which for a reactive metal can take up most or all of the contact, as that may be only 11 Å thick", "the search is short and can miss the lowest arrangement, and the barriers have no image lowering or band bending", "the k-mesh is shifted to leave out the zone's centre, so states at a band's very edge aren't sampled; a negative barrier means that the Fermi level lies in the band, and its size is rough", "VASP supplied the band edges' small steps from the k-mesh to the true extrema, and the spin–orbit shift"], "caution": "Some of these results are doubtful; see the notes after them.", "electron_barrier_eV": 0.7, "hole_barrier_eV": -0.05, "hse06_band_gap_eV": 0.65, "interface_energy_J_per_m2": 1.42, "interface_energy_with_no_reservoir_J_per_m2": 1.45, "values_are": "means over the cells", "cells_without_a_result": 0, "barrier_standard_error_eV": 0.07, "barrier_standard_error_is": "from the 0.14 eV by which such a contact's cells usually scatter", "chemical_potentials_against_the_elements_eV": {"Ge": 0.0, "Nb": -1.11, "N": -1.11}, "cells": [{"contact_face": "(100)", "contact_strains_percent": [1.7, -4.1], "area_angstrom2": 113.9, "formula": "Ge130N72Nb72", "electron_barrier_eV": 0.66, "hole_barrier_eV": -0.01, "interface_energy_J_per_m2": 1.45, "k_mesh": [4, 2, 1], "largest_force_eV_per_angstrom": 0.099, "relaxation_settled": true, "thickest_mixed_layer_angstrom": 0.0, "contact_atoms": 144, "contact_atoms_over_3.6_angstrom_from_the_semiconductors": 96, "structure_from_the_learned_potential": {"lattice_angstrom": [[-8.027, 5.676, 0.0], [-4.013, -11.351, 0.0], [-2.005, -4.726, 40.548]], "species": ["N", "N", "N", "N", "N", "N", "N", "N", "Nb", "N", "N", "N", "N", "Nb", "Nb", "Nb", "Nb", "Nb", "Nb", "Nb", "Nb", "Nb", "Nb", "Nb", "Nb", "N", "N", "Nb", "Nb", "Nb", "Nb", "Nb", "N", "N", "Nb", "Nb", "N", "N", "N", "N", "Nb", "N", "N", "N", "N", "Nb", "Nb", "Nb", "Ge", "Ge", "Ge", "Ge", "Ge", "Ge", "Ge", "Ge", "Ge", "Ge", "Ge", "Ge", "Ge", "Ge", "Ge", "Ge", "Ge", "Ge", "Ge", "Ge", "Ge", "Ge", "Ge", "Ge", "Ge", "Ge", "Ge", "Ge", "Ge", "Ge", "Ge", "Ge", "Ge", "Ge", "Ge", "Ge", "Ge", "Ge", "Ge", "Ge", "Ge", "Ge", "Ge", "Ge", "Ge", "Ge", "Ge", "Ge", "Ge", "Ge", "Ge", "Ge", "Ge", "Ge", "Ge", "Ge", "Ge", "Ge", "Ge", "Ge", "Ge", "Ge", "Ge", "Ge", "Ge", "Ge", "Ge", "Ge", "Ge", "Ge", "Ge", "Ge", "Ge", "Ge", "Ge", "Ge", "Ge", "Ge", "Ge", "Ge", "Ge", "Ge", "Ge", "Ge", "Ge", "Ge", "Ge", "Ge", "Ge", "Ge", "Ge", "Ge", "Ge", "Ge", "Ge", "Ge", "Ge", "Ge", "Ge", "Ge", "Ge", "Ge", "Ge", "Ge", "Ge", "Ge", "Ge", "Ge", "Ge", "Ge", "Ge", "Ge", "Ge", "Ge", "Ge", "Ge", "Ge", "Ge", "Ge", "Ge", "Ge", "Ge", "Ge", "Ge", "Ge", "Ge", "Ge", "Ge", "Ge", "Ge", "Nb", "Nb", "N", "Nb", "N", "N", "N", "Nb", "N", "N", "N", "N", "N", "N", "Nb", "Nb", "Nb", "Nb", "Nb", "Nb", "N", "Nb", "N", "Nb", "Nb", "Nb", "Nb", "Nb", "Nb", "Nb", "Nb", "Nb", "Nb", "Nb", "Nb", "N", "N", "N", "N", "N", "N", "Nb", "N", "N", "N", "N", "N", "N", "Nb", "Nb", "Nb", "Nb", "Nb", "Nb", "Nb", "Nb", "Nb", "Nb", "Nb", "Nb", "N", "N", "N", "N", "N", "N", "N", "N", "N", "N", "N", "N", "Nb", "Nb", "Nb", "Nb", "Nb", "Nb", "Nb", "Nb", "Nb", "Nb", "Nb", "Nb", "N", "N", "N", "N", "N", "N", "N", "N", "N", "N", "N", "N"], "cartesian_positions_angstrom": [[-7.884, -1.266, -16.948], [-3.891, -8.861, -16.906], [-3.164, -6.095, -16.901], [-1.847, -3.153, -16.889], [-7.152, 1.484, -16.894], [-5.879, -5.074, -16.876], [-9.912, -6.957, -16.777], [-9.163, -4.19, -16.867], [-7.88, 3.505, -17.024], [-1.106, -0.416, -16.854], [-7.122, -7.978, -16.79], [-3.856, 0.617, -16.795], [-5.141, -2.3, -16.783], [-11.12, -5.156, -16.994], [-3.102, -1.385, -17.002], [-5.11, -7.106, -17.03], [-9.957, -2.197, -17.001], [-5.893, -9.768, -16.973], [-7.135, -3.285, -16.991], [-5.086, 2.417, -16.942], [-9.157, 0.505, -16.926], [-7.951, -5.992, -16.954], [-3.893, -4.067, -16.934], [-5.89, -0.285, -16.884], [-6.085, -5.062, -14.831], [-7.924, 3.435, -14.844], [-2.978, -1.367, -14.834], [-8.104, -1.272, -14.783], [-2.132, -3.303, -14.762], [-3.04, -6.063, -14.761], [-0.781, -0.338, -14.748], [-9.109, -4.094, -14.735], [-5.046, -7.035, -14.852], [-10.097, -2.245, -14.813], [-6.865, 1.627, -14.75], [-4.081, 0.407, -14.694], [-7.098, -3.205, -14.8], [-4.926, 2.46, -14.752], [-5.94, -9.868, -14.755], [-11.018, -5.054, -14.765], [-6.977, -7.952, -14.575], [-8.015, -5.988, -14.747], [-9.043, 0.594, -14.682], [-4.064, -4.173, -14.68], [-6.087, -0.371, -14.666], [-5.029, -2.253, -14.552], [-9.932, -7.002, -14.189], [-4.079, -8.823, -14.095], [-2.026, -2.71, -12.124], [-3.609, -6.857, -12.127], [-3.965, -1.129, -12.099], [-6.433, 2.509, -12.109], [-8.054, 4.492, -12.112], [-8.036, -1.516, -12.091], [-9.962, -3.144, -12.074], [-5.903, -2.793, -12.014], [-5.787, -8.308, -12.039], [-8.295, -7.358, -12.05], [-5.974, -4.341, -10.114], [-1.966, -4.156, -10.098], [-8.03, -5.771, -10.121], [-8.104, -0.064, -10.078], [-5.992, -9.836, -10.074], [-4.038, 0.125, -10.025], [-3.901, -5.652, -10.007], [-4.025, -11.32, -10.012], [-10.018, -4.331, -9.98], [-6.133, 1.388, -9.964], [-6.017, -2.878, -8.084], [-4.021, -1.393, -8.062], [-2.016, -2.831, -8.033], [-8.024, -1.428, -8.037], [-10.006, -2.863, -8.02], [-8.014, -7.094, -8.042], [-8.059, 4.278, -8.022], [-6.004, -8.5, -8.022], [-3.976, -7.105, -8.023], [-6.047, 2.87, -8.013], [-6.02, -4.257, -6.02], [-6.02, 1.419, -6.02], [-2.007, -4.257, -6.02], [-2.007, 1.419, -6.02], [-10.033, -4.257, -6.02], [-4.013, 0.0, -6.02], [-8.027, -5.676, -6.02], [0.0, 0.0, -6.02], [-4.013, -5.676, -6.02], [-8.027, 0.0, -6.02], [-4.013, -1.419, -4.013], [-8.027, -7.095, -4.013], [-8.027, 4.257, -4.013], [-4.013, -7.095, -4.013], [-8.027, -1.419, -4.013], [-6.02, -8.514, -4.013], [-6.02, -2.838, -4.013], [-10.033, -2.838, -4.013], [-2.007, -2.838, -4.013], [-6.02, 2.838, -4.013], [-2.007, 1.419, -2.007], [-6.02, -4.257, -2.007], [-10.033, -4.257, -2.007], [-2.007, -4.257, -2.007], [-6.02, 1.419, -2.007], [-4.013, -5.676, -2.007], [-4.013, 0.0, -2.007], [-8.027, 0.0, -2.007], [0.0, 0.0, -2.007], [-8.027, -5.676, -2.007], [-4.013, -7.095, 0.0], [-4.013, -1.419, 0.0], [-8.027, -1.419, 0.0], [-8.027, 4.257, 0.0], [-8.027, -7.095, 0.0], [-2.007, -2.838, 0.0], [-6.02, -8.514, 0.0], [-6.02, 2.838, 0.0], [-10.033, -2.838, 0.0], [-6.02, -2.838, 0.0], [-2.007, -4.257, 2.007], [-2.007, 1.419, 2.007], [-6.02, 1.419, 2.007], [-10.033, -4.257, 2.007], [-6.02, -4.257, 2.007], [0.0, 0.0, 2.007], [-4.013, -5.676, 2.007], [-8.027, -5.676, 2.007], [-8.027, 0.0, 2.007], [-4.013, 0.0, 2.007], [-8.027, 4.257, 4.013], [-4.013, -7.095, 4.013], [-8.027, -7.095, 4.013], [-8.027, -1.419, 4.013], [-4.013, -1.419, 4.013], [-10.033, -2.838, 4.013], [-2.007, -2.838, 4.013], [-6.02, -2.838, 4.013], [-6.02, 2.838, 4.013], [-6.02, -8.514, 4.013], [-10.033, -4.257, 6.02], [-2.007, -4.257, 6.02], [-6.02, -4.257, 6.02], [-6.02, 1.419, 6.02], [-2.007, 1.419, 6.02], [-8.027, 0.0, 6.02], [0.0, 0.0, 6.02], [-4.013, 0.0, 6.02], [-8.027, -5.676, 6.02], [-4.013, -5.676, 6.02], [-3.98, -1.432, 8.021], [-8.018, -1.417, 8.046], [-10.063, -2.807, 8.012], [-4.049, -7.077, 8.021], [-1.982, -2.864, 8.019], [-6.008, -2.825, 8.024], [-8.029, 4.248, 8.035], [-6.034, -8.508, 8.034], [-6.023, 2.799, 8.082], [-8.04, -7.07, 8.061], [-3.904, 0.023, 10.003], [-2.0, -4.338, 9.975], [-4.031, -5.653, 10.013], [-10.155, -4.284, 9.968], [-5.979, 1.331, 10.108], [-8.036, -0.1, 10.132], [-5.984, -9.831, 10.1], [-5.997, -4.169, 10.071], [-0.081, -0.064, 10.076], [-8.06, -5.552, 10.029], [-8.305, -1.692, 12.062], [-5.783, -2.651, 12.038], [-7.99, -6.815, 12.098], [-1.95, -3.146, 12.064], [-3.625, -1.192, 12.112], [-4.047, -6.868, 12.112], [-6.047, -8.389, 12.128], [-10.454, -3.165, 12.114], [-5.916, 2.88, 12.009], [-8.048, 4.155, 12.081], [-9.937, -1.335, 14.223], [-4.081, -3.143, 14.088], [-10.099, -6.043, 14.664], [-9.042, -7.92, 14.537], [-8.014, -0.304, 14.731], [-5.029, -10.753, 14.675], [-4.064, 1.512, 14.682], [-6.976, -2.273, 14.571], [-2.995, -5.043, 14.751], [-5.941, -4.184, 14.777], [-8.933, -3.224, 14.75], [-5.05, -1.354, 14.845], [-2.079, -2.239, 14.78], [-6.993, -7.038, 14.85], [-3.042, -0.38, 14.755], [-9.107, 1.594, 14.736], [-10.88, -4.05, 14.754], [-4.798, -6.011, 14.747], [-6.143, -8.97, 14.77], [-6.087, 0.621, 14.825], [-7.092, 2.479, 14.782], [-8.107, 4.402, 14.771], [-3.925, -7.917, 14.843], [-8.091, -5.264, 14.717], [-9.899, -5.956, 16.886], [-7.944, -0.309, 16.936], [-3.89, 1.612, 16.942], [-1.13, 0.506, 16.916], [-9.1, -3.254, 16.947], [-7.106, -7.056, 17.025], [-1.924, -2.192, 16.961], [-5.112, -1.426, 17.023], [-5.904, -4.095, 17.004], [-7.136, 2.396, 16.97], [-3.097, -5.153, 16.979], [-7.121, -2.298, 16.793], [-7.871, -5.054, 16.821], [-5.876, 0.609, 16.867], [-5.133, 3.382, 16.793], [-9.165, 1.486, 16.858], [-5.119, -6.086, 16.854], [-3.87, -7.841, 17.023], [-9.912, -1.277, 16.742], [-3.164, -0.418, 16.884], [-5.857, -8.827, 16.908], [-11.166, -4.187, 16.896], [-3.897, -3.182, 16.904], [-7.879, 4.417, 16.923], [-8.92, -7.869, 19.032], [-6.108, -8.938, 19.061], [-10.913, -4.068, 19.037], [-6.119, 0.497, 19.023], [-2.918, -0.299, 19.041], [-8.132, 4.292, 19.047], [-6.932, -2.203, 19.038], [-4.116, -3.286, 19.077], [-8.928, 1.586, 19.038], [-8.088, -5.149, 19.022], [-4.931, -5.977, 19.046], [-10.107, -1.364, 19.026], [-8.917, -3.176, 19.245], [-6.123, -4.184, 19.305], [-2.908, -5.068, 19.26], [-10.116, -6.068, 19.193], [-6.914, -6.955, 19.305], [-4.105, -7.968, 19.281], [-6.912, 2.504, 19.243], [-4.116, 1.489, 19.235], [-4.903, -10.736, 19.218], [-8.117, -0.401, 19.241], [-4.914, -1.287, 19.29], [-2.115, -2.3, 19.216], [-4.116, 1.448, 21.512], [-4.917, -10.703, 21.493], [-10.135, -6.115, 21.472], [-4.924, -1.254, 21.513], [-2.106, -2.336, 21.466], [-6.92, 2.537, 21.49], [-6.097, -4.2, 21.551], [-2.914, -5.037, 21.506], [-8.109, -0.412, 21.51], [-6.925, -6.924, 21.528], [-4.091, -7.998, 21.498], [-8.912, -3.127, 21.508], [-8.115, -5.125, 21.332], [-4.909, -6.011, 21.281], [-10.12, -1.347, 21.258], [-8.921, -7.902, 21.276], [-6.121, -8.916, 21.328], [-10.92, -4.122, 21.319], [-6.115, 0.548, 21.285], [-2.901, -0.336, 21.256], [-8.134, 4.327, 21.273], [-6.92, -2.221, 21.301], [-4.115, -3.243, 21.32], [-8.925, 1.559, 21.268]]}, "structure_relaxed_in_r2scan": {"lattice_angstrom": [[-8.027, 5.676, 0.0], [-4.013, -11.351, 0.0], [-2.011, -4.715, 40.484]], "species": ["N", "N", "N", "N", "N", "N", "N", "N", "Nb", "N", "N", "N", "N", "Nb", "Nb", "Nb", "Nb", "Nb", "Nb", "Nb", "Nb", "Nb", "Nb", "Nb", "Nb", "N", "N", "Nb", "Nb", "Nb", "Nb", "Nb", "N", "N", "Nb", "Nb", "N", "N", "N", "N", "Nb", "N", "N", "N", "N", "Nb", "Nb", "Nb", "Ge", "Ge", "Ge", "Ge", "Ge", "Ge", "Ge", "Ge", "Ge", "Ge", "Ge", "Ge", "Ge", "Ge", "Ge", "Ge", "Ge", "Ge", "Ge", "Ge", "Ge", "Ge", "Ge", "Ge", "Ge", "Ge", "Ge", "Ge", "Ge", "Ge", "Ge", "Ge", "Ge", "Ge", "Ge", "Ge", "Ge", "Ge", "Ge", "Ge", "Ge", "Ge", "Ge", "Ge", "Ge", "Ge", "Ge", "Ge", "Ge", "Ge", "Ge", "Ge", "Ge", "Ge", "Ge", "Ge", "Ge", "Ge", "Ge", "Ge", "Ge", "Ge", "Ge", "Ge", "Ge", "Ge", "Ge", "Ge", "Ge", "Ge", "Ge", "Ge", "Ge", "Ge", "Ge", "Ge", "Ge", "Ge", "Ge", "Ge", "Ge", "Ge", "Ge", "Ge", "Ge", "Ge", "Ge", "Ge", "Ge", "Ge", "Ge", "Ge", "Ge", "Ge", "Ge", "Ge", "Ge", "Ge", "Ge", "Ge", "Ge", "Ge", "Ge", "Ge", "Ge", "Ge", "Ge", "Ge", "Ge", "Ge", "Ge", "Ge", "Ge", "Ge", "Ge", "Ge", "Ge", "Ge", "Ge", "Ge", "Ge", "Ge", "Ge", "Ge", "Ge", "Ge", "Ge", "Ge", "Ge", "Ge", "Nb", "Nb", "N", "Nb", "N", "N", "N", "Nb", "N", "N", "N", "N", "N", "N", "Nb", "Nb", "Nb", "Nb", "Nb", "Nb", "N", "Nb", "N", "Nb", "Nb", "Nb", "Nb", "Nb", "Nb", "Nb", "Nb", "Nb", "Nb", "Nb", "Nb", "N", "N", "N", "N", "N", "N", "Nb", "N", "N", "N", "N", "N", "N", "Nb", "Nb", "Nb", "Nb", "Nb", "Nb", "Nb", "Nb", "Nb", "Nb", "Nb", "Nb", "N", "N", "N", "N", "N", "N", "N", "N", "N", "N", "N", "N", "Nb", "Nb", "Nb", "Nb", "Nb", "Nb", "Nb", "Nb", "Nb", "Nb", "Nb", "Nb", "N", "N", "N", "N", "N", "N", "N", "N", "N", "N", "N", "N"], "cartesian_positions_angstrom": [[-7.942, -1.263, -16.916], [-3.924, -8.869, -16.809], [-3.183, -6.092, -16.855], [-1.945, -3.154, -16.922], [-7.187, 1.496, -16.889], [-5.968, -5.093, -16.819], [-9.955, -6.951, -16.636], [-9.172, -4.159, -16.787], [-7.91, 3.528, -16.938], [-1.154, -0.421, -16.864], [-7.129, -7.958, -16.782], [-3.91, 0.657, -16.836], [-5.173, -2.309, -16.758], [-11.124, -5.163, -16.876], [-3.178, -1.353, -17.046], [-5.143, -7.105, -17.037], [-10.01, -2.204, -16.983], [-5.917, -9.764, -16.948], [-7.178, -3.273, -16.977], [-5.107, 2.46, -16.942], [-9.199, 0.505, -16.979], [-8.026, -5.979, -16.958], [-3.984, -4.12, -16.681], [-5.943, -0.301, -16.731], [-5.987, -5.018, -14.729], [-8.003, 3.43, -14.801], [-3.013, -1.343, -14.856], [-7.994, -1.193, -14.727], [-2.177, -3.306, -14.73], [-3.075, -6.031, -14.703], [-0.821, -0.316, -14.726], [-9.192, -4.173, -14.59], [-5.097, -7.022, -14.835], [-10.044, -2.22, -14.827], [-6.899, 1.629, -14.728], [-4.142, 0.379, -14.644], [-7.145, -3.216, -14.794], [-4.948, 2.462, -14.743], [-5.974, -9.851, -14.782], [-11.066, -5.041, -14.66], [-7.03, -7.94, -14.476], [-8.022, -5.979, -14.811], [-9.074, 0.6, -14.702], [-4.07, -4.174, -14.407], [-6.087, -0.369, -14.492], [-5.064, -2.305, -14.474], [-9.947, -6.983, -14.202], [-4.125, -8.779, -14.11], [-2.035, -2.681, -12.097], [-3.613, -6.966, -12.116], [-3.97, -1.118, -12.08], [-6.421, 2.594, -12.121], [-8.066, 4.503, -12.092], [-8.074, -1.494, -12.053], [-9.945, -3.174, -12.068], [-5.956, -2.757, -11.967], [-5.768, -8.528, -12.044], [-8.23, -7.263, -12.076], [-5.981, -4.336, -10.111], [-1.993, -4.162, -10.102], [-8.028, -5.768, -10.084], [-8.097, -0.028, -10.07], [-5.998, -9.883, -9.998], [-4.063, 0.113, -10.004], [-3.93, -5.682, -10.034], [-4.023, -11.341, -9.983], [-10.026, -4.338, -9.964], [-6.118, 1.434, -9.983], [-6.024, -2.874, -8.075], [-4.028, -1.405, -8.046], [-2.027, -2.841, -8.032], [-8.023, -1.417, -8.04], [-10.001, -2.854, -8.016], [-8.018, -7.104, -8.025], [-8.065, 4.256, -8.005], [-6.005, -8.487, -8.0], [-3.975, -7.106, -8.025], [-6.049, 2.869, -8.004], [-6.02, -4.257, -6.02], [-6.02, 1.419, -6.02], [-2.007, -4.257, -6.02], [-2.007, 1.419, -6.02], [-10.033, -4.257, -6.02], [-4.013, 0.0, -6.02], [-8.027, -5.676, -6.02], [0.0, 0.0, -6.02], [-4.013, -5.676, -6.02], [-8.027, 0.0, -6.02], [-4.013, -1.419, -4.013], [-8.027, -7.095, -4.013], [-8.027, 4.257, -4.013], [-4.013, -7.095, -4.013], [-8.027, -1.419, -4.013], [-6.02, -8.514, -4.013], [-6.02, -2.838, -4.013], [-10.033, -2.838, -4.013], [-2.007, -2.838, -4.013], [-6.02, 2.838, -4.013], [-2.007, 1.419, -2.007], [-6.02, -4.257, -2.007], [-10.033, -4.257, -2.007], [-2.007, -4.257, -2.007], [-6.02, 1.419, -2.007], [-4.013, -5.676, -2.007], [-4.013, 0.0, -2.007], [-8.027, 0.0, -2.007], [0.0, 0.0, -2.007], [-8.027, -5.676, -2.007], [-4.013, -7.095, 0.0], [-4.013, -1.419, 0.0], [-8.027, -1.419, 0.0], [-8.027, 4.257, 0.0], [-8.027, -7.095, 0.0], [-2.007, -2.838, 0.0], [-6.02, -8.514, 0.0], [-6.02, 2.838, 0.0], [-10.033, -2.838, 0.0], [-6.02, -2.838, 0.0], [-2.007, -4.257, 2.007], [-2.007, 1.419, 2.007], [-6.02, 1.419, 2.007], [-10.033, -4.257, 2.007], [-6.02, -4.257, 2.007], [0.0, 0.0, 2.007], [-4.013, -5.676, 2.007], [-8.027, -5.676, 2.007], [-8.027, 0.0, 2.007], [-4.013, 0.0, 2.007], [-8.027, 4.257, 4.013], [-4.013, -7.095, 4.013], [-8.027, -7.095, 4.013], [-8.027, -1.419, 4.013], [-4.013, -1.419, 4.013], [-10.033, -2.838, 4.013], [-2.007, -2.838, 4.013], [-6.02, -2.838, 4.013], [-6.02, 2.838, 4.013], [-6.02, -8.514, 4.013], [-10.033, -4.257, 6.02], [-2.007, -4.257, 6.02], [-6.02, -4.257, 6.02], [-6.02, 1.419, 6.02], [-2.007, 1.419, 6.02], [-8.027, 0.0, 6.02], [0.0, 0.0, 6.02], [-4.013, 0.0, 6.02], [-8.027, -5.676, 6.02], [-4.013, -5.676, 6.02], [-3.973, -1.43, 8.022], [-8.015, -1.428, 8.026], [-10.061, -2.806, 8.006], [-4.053, -7.098, 8.002], [-1.972, -2.853, 8.014], [-6.002, -2.809, 7.996], [-8.022, 4.261, 8.041], [-6.043, -8.517, 8.034], [-6.025, 2.801, 8.08], [-8.043, -7.08, 8.048], [-3.929, -0.009, 10.032], [-2.001, -4.346, 9.953], [-4.024, -5.671, 9.982], [-10.135, -4.247, 9.982], [-5.974, 1.342, 10.122], [-8.024, -0.087, 10.084], [-6.008, -9.836, 10.107], [-5.995, -4.207, 9.99], [-0.074, -0.031, 10.073], [-8.074, -5.556, 10.004], [-8.234, -1.586, 12.07], [-5.762, -2.841, 12.026], [-7.981, -6.782, 12.081], [-1.914, -3.186, 12.054], [-3.595, -1.287, 12.115], [-4.059, -6.853, 12.094], [-6.059, -8.356, 12.105], [-10.418, -3.063, 12.112], [-5.936, 2.921, 11.981], [-8.069, 4.16, 12.037], [-9.96, -1.294, 14.226], [-4.146, -3.096, 14.092], [-10.132, -6.026, 14.432], [-9.084, -7.916, 14.504], [-8.036, -0.297, 14.806], [-5.018, -10.717, 14.541], [-4.091, 1.515, 14.56], [-7.032, -2.231, 14.44], [-3.062, -5.041, 14.665], [-5.994, -4.169, 14.776], [-8.969, -3.199, 14.784], [-5.094, -1.346, 14.823], [-2.033, -2.232, 14.79], [-7.045, -7.017, 14.88], [-3.026, -0.361, 14.728], [-9.21, 1.511, 14.575], [-10.91, -4.054, 14.696], [-4.857, -6.003, 14.74], [-6.165, -9.007, 14.725], [-6.027, 0.664, 14.776], [-7.166, 2.448, 14.796], [-8.034, 4.506, 14.701], [-3.978, -7.921, 14.816], [-8.165, -5.283, 14.621], [-9.963, -6.005, 16.679], [-8.009, -0.315, 16.951], [-3.965, 1.611, 16.821], [-1.115, 0.509, 16.799], [-9.13, -3.186, 16.994], [-7.194, -7.042, 17.055], [-1.987, -2.162, 16.954], [-5.128, -1.466, 17.007], [-5.948, -4.088, 16.93], [-7.182, 2.372, 16.979], [-3.124, -5.132, 16.882], [-7.124, -2.282, 16.768], [-7.971, -5.036, 16.877], [-5.94, 0.568, 16.827], [-5.195, 3.364, 16.763], [-9.184, 1.516, 16.818], [-5.201, -6.088, 16.853], [-3.923, -7.803, 16.96], [-9.972, -1.253, 16.689], [-3.189, -0.363, 16.846], [-5.937, -8.839, 16.922], [-11.162, -4.167, 16.876], [-3.925, -3.192, 16.766], [-7.928, 4.379, 16.906], [-8.917, -7.845, 18.988], [-6.127, -8.856, 19.082], [-10.876, -4.065, 18.985], [-6.15, 0.526, 19.002], [-2.917, -0.378, 19.002], [-8.176, 4.329, 19.06], [-6.954, -2.124, 19.031], [-4.16, -3.26, 19.012], [-8.931, 1.589, 19.021], [-8.101, -5.149, 19.107], [-4.948, -5.962, 18.984], [-10.12, -1.384, 19.032], [-8.904, -3.161, 19.256], [-6.154, -4.145, 19.225], [-2.958, -5.073, 19.192], [-10.126, -6.064, 19.079], [-6.931, -6.915, 19.289], [-4.104, -7.968, 19.194], [-6.943, 2.53, 19.232], [-4.074, 1.501, 19.151], [-4.974, -10.704, 19.148], [-8.149, -0.366, 19.262], [-4.939, -1.257, 19.231], [-2.124, -2.347, 19.209], [-4.135, 1.488, 21.452], [-4.921, -10.684, 21.458], [-10.144, -6.092, 21.422], [-4.916, -1.232, 21.442], [-2.144, -2.292, 21.435], [-6.936, 2.533, 21.459], [-6.111, -4.189, 21.441], [-2.94, -4.989, 21.478], [-8.114, -0.414, 21.516], [-6.893, -6.915, 21.496], [-4.108, -7.962, 21.384], [-8.899, -3.121, 21.502], [-8.111, -5.12, 21.392], [-4.914, -5.977, 21.205], [-10.129, -1.328, 21.277], [-8.949, -7.883, 21.223], [-6.122, -8.899, 21.408], [-10.943, -4.107, 21.238], [-6.108, 0.555, 21.226], [-2.924, -0.29, 21.204], [-8.145, 4.342, 21.258], [-6.926, -2.201, 21.276], [-4.145, -3.216, 21.262], [-8.98, 1.571, 21.312]]}}, {"contact_face": "(100)", "contact_strains_percent": [5.1, -0.9], "area_angstrom2": 91.1, "formula": "Ge104N54Nb54", "electron_barrier_eV": 0.79, "hole_barrier_eV": -0.14, "interface_energy_J_per_m2": 1.4, "k_mesh": [4, 4, 1], "largest_force_eV_per_angstrom": 0.117, "relaxation_settled": true, "thickest_mixed_layer_angstrom": 0.0, "contact_atoms": 108, "contact_atoms_over_3.6_angstrom_from_the_semiconductors": 73, "structure_from_the_learned_potential": {"lattice_angstrom": [[8.027, 5.676, 0.0], [-8.027, 5.676, 0.0], [-3.145, -1.604, 40.271]], "species": ["N", "N", "N", "N", "N", "N", "N", "N", "N", "Nb", "Nb", "Nb", "Nb", "Nb", "Nb", "Nb", "Nb", "Nb", "Nb", "N", "Nb", "Nb", "Nb", "Nb", "Nb", "N", "Nb", "Nb", "N", "N", "Nb", "N", "N", "N", "N", "N", "Ge", "Ge", "Ge", "Ge", "Ge", "Ge", "Ge", "Ge", "Ge", "Ge", "Ge", "Ge", "Ge", "Ge", "Ge", "Ge", "Ge", "Ge", "Ge", "Ge", "Ge", "Ge", "Ge", "Ge", "Ge", "Ge", "Ge", "Ge", "Ge", "Ge", "Ge", "Ge", "Ge", "Ge", "Ge", "Ge", "Ge", "Ge", "Ge", "Ge", "Ge", "Ge", "Ge", "Ge", "Ge", "Ge", "Ge", "Ge", "Ge", "Ge", "Ge", "Ge", "Ge", "Ge", "Ge", "Ge", "Ge", "Ge", "Ge", "Ge", "Ge", "Ge", "Ge", "Ge", "Ge", "Ge", "Ge", "Ge", "Ge", "Ge", "Ge", "Ge", "Ge", "Ge", "Ge", "Ge", "Ge", "Ge", "Ge", "Ge", "Ge", "Ge", "Ge", "Ge", "Ge", "Ge", "Ge", "Ge", "Ge", "Ge", "Ge", "Ge", "Ge", "Ge", "Ge", "Ge", "Ge", "Ge", "Ge", "Ge", "Ge", "Ge", "Ge", "Ge", "N", "N", "N", "N", "Nb", "N", "N", "N", "Nb", "Nb", "N", "Nb", "Nb", "Nb", "Nb", "Nb", "Nb", "N", "Nb", "Nb", "Nb", "Nb", "Nb", "Nb", "Nb", "Nb", "N", "Nb", "N", "N", "N", "N", "N", "N", "N", "N", "Nb", "Nb", "Nb", "Nb", "Nb", "Nb", "Nb", "Nb", "Nb", "N", "N", "N", "N", "N", "N", "N", "N", "N", "Nb", "Nb", "Nb", "Nb", "Nb", "Nb", "Nb", "Nb", "Nb", "N", "N", "N", "N", "N", "N", "N", "N", "N"], "cartesian_positions_angstrom": [[-2.218, 1.892, -16.873], [-4.749, 3.847, -16.831], [4.236, 5.017, -16.818], [-0.166, 4.434, -16.88], [2.255, 2.677, -16.836], [1.374, 7.131, -16.854], [-7.334, 5.816, -16.845], [-2.911, 6.275, -16.854], [-1.288, 8.82, -16.812], [0.874, 9.324, -16.924], [-3.54, 8.415, -16.885], [0.007, 2.24, -16.848], [-2.351, 4.11, -16.873], [1.982, 4.972, -16.852], [3.592, 7.217, -16.874], [-0.741, 6.585, -16.752], [6.502, 5.415, -16.778], [-5.12, 6.152, -16.797], [-3.013, 6.298, -14.75], [1.011, 9.238, -14.824], [-0.271, 4.644, -14.711], [2.471, 2.384, -14.716], [-1.95, 1.96, -14.723], [3.972, 5.289, -14.709], [1.445, 7.052, -14.714], [-3.498, 8.515, -14.745], [-7.65, 5.646, -14.692], [-4.717, 3.951, -14.689], [-2.456, 4.144, -14.747], [0.156, 2.229, -14.7], [-1.244, 8.956, -14.634], [3.707, 7.353, -14.699], [1.898, 4.876, -14.667], [6.238, 5.463, -14.613], [-0.774, 6.744, -14.588], [-5.27, 6.034, -14.599], [1.889, 8.354, -12.166], [0.119, 10.084, -12.13], [4.014, 4.431, -12.074], [-2.007, 2.673, -12.056], [-0.042, 4.218, -12.032], [2.045, 2.895, -12.052], [-4.002, 4.127, -12.038], [-2.001, 8.68, -11.997], [-1.997, 7.095, -10.112], [-4.038, 5.666, -10.11], [2.008, 1.44, -10.089], [0.005, 5.673, -10.08], [8.021, 5.689, -10.028], [2.018, 7.1, -10.042], [6.018, 7.084, -9.994], [4.014, 5.69, -9.996], [-2.01, 8.489, -8.058], [2.004, 2.821, -8.044], [-4.007, 4.283, -8.055], [0.006, 4.279, -8.045], [2.013, 8.518, -8.037], [-2.0, 2.849, -8.02], [0.001, 9.929, -8.036], [4.009, 4.248, -8.022], [2.007, 7.095, -6.02], [-2.007, 7.095, -6.02], [6.02, 7.095, -6.02], [-6.02, 7.095, -6.02], [-4.013, 5.676, -6.02], [0.0, 0.0, -6.02], [0.0, 5.676, -6.02], [4.013, 5.676, -6.02], [-4.013, 4.257, -4.013], [0.0, 9.932, -4.013], [0.0, 4.257, -4.013], [4.013, 4.257, -4.013], [-2.007, 8.514, -4.013], [2.007, 2.838, -4.013], [2.007, 8.514, -4.013], [-2.007, 2.838, -4.013], [-2.007, 7.095, -2.007], [-6.02, 7.095, -2.007], [2.007, 7.095, -2.007], [6.02, 7.095, -2.007], [-8.027, 5.676, -2.007], [4.013, 5.676, -2.007], [-4.013, 5.676, -2.007], [0.0, 5.676, -2.007], [0.0, 9.932, 0.0], [4.013, 4.257, 0.0], [-4.013, 4.257, 0.0], [0.0, 4.257, 0.0], [2.007, 2.838, 0.0], [-2.007, 2.838, 0.0], [-2.007, 8.514, 0.0], [2.007, 8.514, 0.0], [-6.02, 7.095, 2.007], [6.02, 7.095, 2.007], [-2.007, 7.095, 2.007], [2.007, 7.095, 2.007], [4.013, 5.676, 2.007], [0.0, 5.676, 2.007], [-8.027, 5.676, 2.007], [-4.013, 5.676, 2.007], [4.013, 4.257, 4.013], [0.0, 4.257, 4.013], [0.0, 9.932, 4.013], [-4.013, 4.257, 4.013], [-2.007, 2.838, 4.013], [2.007, 8.514, 4.013], [2.007, 2.838, 4.013], [-2.007, 8.514, 4.013], [6.02, 7.095, 6.02], [2.007, 7.095, 6.02], [-6.02, 7.095, 6.02], [-2.007, 7.095, 6.02], [0.0, 5.676, 6.02], [-4.013, 5.676, 6.02], [4.013, 5.676, 6.02], [0.0, 0.0, 6.02], [-4.02, 4.249, 8.026], [-2.005, 8.52, 8.022], [-0.004, 4.25, 8.033], [2.008, 2.839, 8.037], [0.001, 9.95, 8.042], [4.016, 4.279, 8.052], [2.002, 8.497, 8.042], [-2.014, 2.811, 8.059], [-4.018, 5.68, 10.01], [-2.016, 7.076, 9.995], [-6.016, 7.089, 10.038], [-0.01, 5.682, 10.027], [0.003, 11.331, 10.084], [2.001, 7.111, 10.081], [3.987, 5.667, 10.104], [6.033, 7.087, 10.111], [-1.996, 2.98, 12.009], [4.011, 4.131, 12.03], [2.045, 8.556, 12.054], [-0.042, 9.888, 12.052], [-2.012, 8.352, 12.049], [-4.007, 4.404, 12.087], [0.111, 4.414, 12.132], [1.876, 2.671, 12.153], [2.736, 6.009, 14.625], [-0.784, 1.038, 14.63], [-1.798, 5.431, 14.627], [-6.096, 4.859, 14.688], [-1.262, 3.206, 14.664], [-4.331, 7.354, 14.654], [0.125, 7.889, 14.732], [5.584, 4.155, 14.737], [0.344, 5.606, 14.701], [3.366, 3.898, 14.698], [-3.521, 2.818, 14.762], [1.408, 1.374, 14.714], [-2.104, 7.665, 14.728], [2.441, 8.043, 14.724], [-3.981, 5.271, 14.734], [-0.188, 10.332, 14.73], [4.952, 6.273, 14.755], [0.975, 3.527, 14.812], [2.885, 6.142, 16.824], [-0.607, 0.947, 16.818], [-1.54, 5.364, 16.796], [-4.228, 7.426, 16.838], [-6.24, 4.929, 16.86], [5.39, 4.012, 16.86], [0.08, 7.77, 16.815], [-3.586, 2.728, 16.892], [-1.354, 3.118, 16.823], [0.836, 3.535, 16.915], [5.154, 6.261, 16.834], [0.696, 5.694, 16.853], [1.57, 1.436, 16.845], [2.225, 8.337, 16.846], [-0.36, 10.032, 16.884], [-3.895, 5.068, 16.855], [-2.059, 7.538, 16.902], [3.133, 3.899, 16.869], [2.493, 8.165, 19.042], [-3.969, 4.953, 19.039], [-2.252, 7.719, 19.052], [4.892, 6.389, 19.025], [-1.123, 3.329, 19.038], [0.441, 5.595, 19.043], [-0.228, 10.266, 19.064], [1.378, 1.166, 19.038], [3.395, 3.751, 19.066], [5.582, 4.255, 19.066], [-0.879, 1.076, 19.044], [1.143, 3.409, 19.103], [0.115, 7.9, 19.089], [-6.091, 4.653, 19.072], [-4.408, 7.172, 19.062], [2.699, 5.915, 19.045], [-3.302, 2.878, 19.08], [-1.807, 5.48, 19.042], [-3.561, 2.75, 21.218], [-1.516, 5.327, 21.223], [0.056, 7.797, 21.26], [-0.622, 0.914, 21.221], [0.876, 3.551, 21.252], [2.894, 6.17, 21.219], [-6.256, 4.88, 21.24], [-4.255, 7.422, 21.231], [5.384, 3.996, 21.229], [-0.395, 10.012, 21.24], [1.562, 1.422, 21.195], [3.134, 3.914, 21.245], [2.208, 8.333, 21.199], [-3.9, 5.062, 21.226], [-2.073, 7.484, 21.175], [5.152, 6.241, 21.192], [-1.307, 3.071, 21.206], [0.712, 5.717, 21.191]]}, "structure_relaxed_in_r2scan": {"lattice_angstrom": [[8.027, 5.676, 0.0], [-8.027, 5.676, 0.0], [-3.133, -1.598, 40.165]], "species": ["N", "N", "N", "N", "N", "N", "N", "N", "N", "Nb", "Nb", "Nb", "Nb", "Nb", "Nb", "Nb", "Nb", "Nb", "Nb", "N", "Nb", "Nb", "Nb", "Nb", "Nb", "N", "Nb", "Nb", "N", "N", "Nb", "N", "N", "N", "N", "N", "Ge", "Ge", "Ge", "Ge", "Ge", "Ge", "Ge", "Ge", "Ge", "Ge", "Ge", "Ge", "Ge", "Ge", "Ge", "Ge", "Ge", "Ge", "Ge", "Ge", "Ge", "Ge", "Ge", "Ge", "Ge", "Ge", "Ge", "Ge", "Ge", "Ge", "Ge", "Ge", "Ge", "Ge", "Ge", "Ge", "Ge", "Ge", "Ge", "Ge", "Ge", "Ge", "Ge", "Ge", "Ge", "Ge", "Ge", "Ge", "Ge", "Ge", "Ge", "Ge", "Ge", "Ge", "Ge", "Ge", "Ge", "Ge", "Ge", "Ge", "Ge", "Ge", "Ge", "Ge", "Ge", "Ge", "Ge", "Ge", "Ge", "Ge", "Ge", "Ge", "Ge", "Ge", "Ge", "Ge", "Ge", "Ge", "Ge", "Ge", "Ge", "Ge", "Ge", "Ge", "Ge", "Ge", "Ge", "Ge", "Ge", "Ge", "Ge", "Ge", "Ge", "Ge", "Ge", "Ge", "Ge", "Ge", "Ge", "Ge", "Ge", "Ge", "Ge", "Ge", "N", "N", "N", "N", "Nb", "N", "N", "N", "Nb", "Nb", "N", "Nb", "Nb", "Nb", "Nb", "Nb", "Nb", "N", "Nb", "Nb", "Nb", "Nb", "Nb", "Nb", "Nb", "Nb", "N", "Nb", "N", "N", "N", "N", "N", "N", "N", "N", "Nb", "Nb", "Nb", "Nb", "Nb", "Nb", "Nb", "Nb", "Nb", "N", "N", "N", "N", "N", "N", "N", "N", "N", "Nb", "Nb", "Nb", "Nb", "Nb", "Nb", "Nb", "Nb", "Nb", "N", "N", "N", "N", "N", "N", "N", "N", "N"], "cartesian_positions_angstrom": [[-2.164, 1.861, -16.812], [-4.718, 3.859, -16.786], [4.272, 5.036, -16.792], [-0.192, 4.446, -16.873], [2.348, 2.687, -16.827], [1.458, 7.174, -16.786], [-7.315, 5.881, -16.786], [-2.805, 6.269, -16.781], [-1.198, 8.819, -16.834], [0.908, 9.379, -16.935], [-3.441, 8.425, -16.881], [0.023, 2.292, -16.863], [-2.411, 4.043, -16.867], [2.022, 4.933, -16.822], [3.615, 7.203, -16.838], [-0.601, 6.592, -16.758], [6.52, 5.403, -16.674], [-5.081, 6.115, -16.663], [-3.077, 6.348, -14.72], [1.045, 9.253, -14.834], [-0.128, 4.728, -14.672], [2.492, 2.37, -14.654], [-1.89, 1.943, -14.64], [3.972, 5.265, -14.654], [1.478, 7.002, -14.599], [-3.488, 8.545, -14.711], [-7.644, 5.648, -14.596], [-4.773, 4.065, -14.61], [-2.379, 4.142, -14.787], [0.151, 2.256, -14.697], [-1.206, 9.09, -14.631], [3.742, 7.326, -14.694], [1.972, 4.796, -14.618], [6.222, 5.518, -14.482], [-0.773, 6.812, -14.641], [-5.317, 6.042, -14.443], [1.91, 8.346, -12.15], [0.14, 10.068, -12.112], [3.951, 4.447, -12.027], [-1.955, 2.691, -12.025], [-0.023, 4.268, -12.009], [2.022, 2.869, -12.006], [-3.941, 4.13, -12.027], [-2.029, 8.776, -11.914], [-2.0, 7.096, -10.106], [-4.027, 5.66, -10.096], [2.009, 1.412, -10.062], [0.009, 5.694, -10.045], [8.011, 5.679, -9.99], [2.02, 7.112, -10.008], [6.021, 7.078, -9.976], [4.008, 5.706, -9.947], [-2.021, 8.495, -8.046], [1.995, 2.822, -8.034], [-4.002, 4.274, -8.043], [0.008, 4.271, -8.031], [2.014, 8.535, -8.017], [-1.997, 2.856, -8.009], [-0.011, 9.91, -8.019], [4.002, 4.236, -8.006], [2.007, 7.095, -6.02], [-2.007, 7.095, -6.02], [6.02, 7.095, -6.02], [-6.02, 7.095, -6.02], [-4.013, 5.676, -6.02], [0.0, 0.0, -6.02], [0.0, 5.676, -6.02], [4.013, 5.676, -6.02], [-4.013, 4.257, -4.013], [0.0, 9.932, -4.013], [0.0, 4.257, -4.013], [4.013, 4.257, -4.013], [-2.007, 8.514, -4.013], [2.007, 2.838, -4.013], [2.007, 8.514, -4.013], [-2.007, 2.838, -4.013], [-2.007, 7.095, -2.007], [-6.02, 7.095, -2.007], [2.007, 7.095, -2.007], [6.02, 7.095, -2.007], [-8.027, 5.676, -2.007], [4.013, 5.676, -2.007], [-4.013, 5.676, -2.007], [0.0, 5.676, -2.007], [0.0, 9.932, 0.0], [4.013, 4.257, 0.0], [-4.013, 4.257, 0.0], [0.0, 4.257, 0.0], [2.007, 2.838, 0.0], [-2.007, 2.838, 0.0], [-2.007, 8.514, 0.0], [2.007, 8.514, 0.0], [-6.02, 7.095, 2.007], [6.02, 7.095, 2.007], [-2.007, 7.095, 2.007], [2.007, 7.095, 2.007], [4.013, 5.676, 2.007], [0.0, 5.676, 2.007], [-8.027, 5.676, 2.007], [-4.013, 5.676, 2.007], [4.013, 4.257, 4.013], [0.0, 4.257, 4.013], [0.0, 9.932, 4.013], [-4.013, 4.257, 4.013], [-2.007, 2.838, 4.013], [2.007, 8.514, 4.013], [2.007, 2.838, 4.013], [-2.007, 8.514, 4.013], [6.02, 7.095, 6.02], [2.007, 7.095, 6.02], [-6.02, 7.095, 6.02], [-2.007, 7.095, 6.02], [0.0, 5.676, 6.02], [-4.013, 5.676, 6.02], [4.013, 5.676, 6.02], [0.0, 0.0, 6.02], [-4.023, 4.244, 8.021], [-1.992, 8.529, 8.014], [-0.007, 4.239, 8.021], [2.012, 2.856, 8.02], [0.013, 9.948, 8.032], [4.023, 4.261, 8.031], [1.998, 8.504, 8.029], [-2.017, 2.825, 8.036], [-4.014, 5.705, 9.99], [-2.002, 7.074, 9.982], [-6.0, 7.115, 10.015], [-0.014, 5.671, 10.007], [0.02, 11.36, 10.054], [2.003, 7.087, 10.047], [3.996, 5.676, 10.057], [6.033, 7.08, 10.059], [-2.07, 2.953, 11.951], [4.069, 4.118, 11.955], [2.029, 8.512, 12.014], [-0.004, 9.919, 12.01], [-1.955, 8.389, 12.015], [-4.053, 4.38, 12.038], [0.069, 4.37, 12.114], [1.902, 2.706, 12.151], [2.691, 6.054, 14.469], [-0.764, 1.069, 14.447], [-1.83, 5.49, 14.535], [-6.055, 4.88, 14.668], [-1.203, 3.079, 14.494], [-4.236, 7.342, 14.694], [0.116, 7.956, 14.726], [5.598, 4.218, 14.674], [0.268, 5.602, 14.601], [3.235, 4.092, 14.547], [-3.502, 2.865, 14.732], [1.487, 1.38, 14.656], [-2.094, 7.83, 14.669], [2.424, 8.034, 14.651], [-3.931, 5.288, 14.651], [-0.148, 10.469, 14.66], [4.945, 6.314, 14.693], [1.009, 3.598, 14.812], [2.932, 6.165, 16.719], [-0.596, 1.051, 16.702], [-1.519, 5.351, 16.666], [-4.154, 7.547, 16.865], [-6.227, 5.018, 16.862], [5.519, 4.027, 16.796], [0.202, 7.811, 16.804], [-3.593, 2.816, 16.826], [-1.284, 3.174, 16.751], [0.902, 3.69, 16.898], [5.19, 6.322, 16.754], [0.721, 5.788, 16.828], [1.608, 1.547, 16.759], [2.263, 8.416, 16.81], [-0.313, 10.09, 16.858], [-3.873, 5.097, 16.788], [-1.961, 7.519, 16.842], [3.255, 3.956, 16.783], [2.501, 8.195, 18.99], [-3.838, 4.934, 19.009], [-2.213, 7.781, 18.952], [4.925, 6.462, 18.928], [-1.048, 3.35, 19.025], [0.464, 5.648, 19.007], [-0.211, 10.298, 19.066], [1.405, 1.213, 18.88], [3.39, 3.743, 19.062], [5.543, 4.299, 19.025], [-0.824, 1.108, 18.922], [1.17, 3.48, 19.071], [0.143, 7.969, 19.023], [-6.019, 4.711, 19.049], [-4.359, 7.187, 18.977], [2.788, 5.978, 18.968], [-3.258, 2.9, 19.008], [-1.722, 5.51, 18.93], [-3.531, 2.8, 21.145], [-1.558, 5.313, 21.144], [0.188, 8.037, 21.175], [-0.587, 0.875, 21.093], [0.913, 3.641, 21.234], [2.896, 6.215, 21.203], [-6.234, 4.942, 21.248], [-4.267, 7.459, 21.088], [5.403, 4.019, 21.227], [-0.386, 10.091, 21.277], [1.528, 1.483, 21.077], [3.184, 3.952, 21.233], [2.302, 8.422, 21.107], [-3.898, 5.129, 21.148], [-2.003, 7.503, 21.078], [5.154, 6.299, 21.1], [-1.236, 3.074, 21.154], [0.656, 5.853, 21.137]]}}, {"contact_face": "(111)", "contact_strains_percent": [2.4, -4.0], "area_angstrom2": 91.1, "formula": "Ge105N55Nb56", "electron_barrier_eV": 0.57, "hole_barrier_eV": 0.08, "interface_energy_J_per_m2": 1.41, "k_mesh": [4, 2, 1], "largest_force_eV_per_angstrom": 0.146, "relaxation_settled": false, "thickest_mixed_layer_angstrom": 0.0, "contact_atoms": 111, "contact_atoms_over_3.6_angstrom_from_the_semiconductors": 80, "structure_from_the_learned_potential": {"lattice_angstrom": [[8.027, 0.0, 0.0], [0.0, 11.351, 0.0], [-1.797, 0.597, 40.887]], "species": ["Nb", "Nb", "Nb", "Nb", "Nb", "Nb", "Nb", "Nb", "Nb", "Nb", "Nb", "N", "N", "N", "N", "N", "N", "N", "N", "N", "N", "N", "Nb", "Nb", "Nb", "Nb", "Nb", "Nb", "Ge", "Ge", "Ge", "Ge", "Ge", "Ge", "Ge", "Ge", "Ge", "Ge", "Ge", "Ge", "Ge", "Ge", "Ge", "Ge", "Ge", "Ge", "Ge", "Ge", "Ge", "Ge", "Ge", "Ge", "Ge", "Ge", "Ge", "Ge", "Ge", "Ge", "Ge", "Ge", "Ge", "Ge", "Ge", "Ge", "Ge", "Ge", "Ge", "Ge", "Ge", "Ge", "Ge", "Ge", "Ge", "Ge", "Ge", "Ge", "Ge", "Ge", "Ge", "Ge", "Ge", "Ge", "Ge", "Ge", "Ge", "Ge", "Ge", "Ge", "Ge", "Ge", "Ge", "Ge", "Ge", "Ge", "Ge", "Ge", "Ge", "Ge", "Ge", "Ge", "Ge", "Ge", "Ge", "Ge", "Ge", "Ge", "Ge", "Ge", "Ge", "Ge", "Ge", "Ge", "Ge", "Ge", "Ge", "Ge", "Ge", "Ge", "Ge", "Ge", "Ge", "Ge", "Ge", "Ge", "Ge", "Ge", "Ge", "Ge", "Ge", "Ge", "Ge", "Ge", "Ge", "Nb", "Nb", "Nb", "Nb", "Nb", "Nb", "N", "N", "N", "N", "N", "N", "N", "N", "N", "N", "N", "Nb", "Nb", "Nb", "Nb", "Nb", "Nb", "Nb", "Nb", "Nb", "Nb", "Nb", "N", "N", "N", "N", "N", "N", "N", "N", "N", "N", "N", "Nb", "Nb", "Nb", "Nb", "Nb", "Nb", "Nb", "Nb", "Nb", "Nb", "Nb", "N", "N", "N", "N", "N", "N", "N", "N", "N", "N", "N", "Nb", "Nb", "Nb", "Nb", "Nb", "Nb", "Nb", "Nb", "Nb", "Nb", "Nb", "N", "N", "N", "N", "N", "N", "N", "N", "N", "N", "N"], "cartesian_positions_angstrom": [[6.36, 3.629, -16.696], [2.774, 10.891, -16.666], [1.991, 7.812, -16.53], [7.832, 9.865, -16.498], [0.463, 1.618, -16.569], [3.419, 2.816, -16.474], [5.73, 0.672, -16.481], [1.398, 4.907, -16.483], [7.249, 6.889, -16.435], [4.088, 5.737, -16.477], [4.889, 8.908, -16.53], [6.095, 10.252, -15.625], [1.703, 3.026, -15.423], [0.998, 11.274, -15.484], [3.909, 0.967, -15.403], [5.375, 7.145, -15.389], [3.251, 9.215, -15.322], [7.586, 5.034, -15.283], [4.724, 4.143, -15.277], [6.895, 1.961, -15.203], [0.257, 8.318, -15.158], [2.48, 6.12, -15.07], [5.131, 2.423, -14.286], [1.576, 9.767, -14.279], [0.095, 3.337, -14.181], [0.702, 6.618, -14.102], [3.691, 7.47, -14.097], [5.896, 5.595, -13.993], [3.306, 0.563, -13.499], [2.19, 2.792, -12.46], [6.122, 7.945, -12.314], [7.905, 9.8, -12.227], [4.04, 9.749, -12.225], [4.02, 4.667, -12.221], [7.965, 4.953, -12.058], [6.205, 3.172, -12.031], [1.914, 8.132, -12.033], [2.02, 1.447, -10.273], [8.038, 11.286, -10.214], [4.038, 11.307, -10.186], [6.073, 1.459, -10.154], [5.953, 7.121, -9.981], [4.002, 5.637, -9.954], [2.026, 7.086, -9.848], [7.998, 5.779, -9.804], [2.013, 2.75, -8.11], [8.023, 10.002, -8.076], [4.03, 10.001, -8.061], [6.014, 2.776, -8.051], [6.018, 8.567, -8.015], [4.005, 4.192, -8.002], [0.005, 4.178, -7.982], [2.018, 8.604, -7.969], [6.02, 7.095, -6.02], [6.02, 1.419, -6.02], [2.007, 7.095, -6.02], [2.007, 1.419, -6.02], [0.0, 0.0, -6.02], [0.0, 5.676, -6.02], [4.013, 0.0, -6.02], [4.013, 5.676, -6.02], [0.0, 9.932, -4.013], [0.0, 4.257, -4.013], [4.013, 9.932, -4.013], [4.013, 4.257, -4.013], [2.007, 2.838, -4.013], [2.007, 8.514, -4.013], [6.02, 2.838, -4.013], [6.02, 8.514, -4.013], [2.007, 1.419, -2.007], [2.007, 7.095, -2.007], [6.02, 1.419, -2.007], [6.02, 7.095, -2.007], [4.013, 5.676, -2.007], [4.013, 0.0, -2.007], [0.0, 5.676, -2.007], [0.0, 0.0, -2.007], [4.013, 4.257, 0.0], [4.013, 9.932, 0.0], [0.0, 4.257, 0.0], [0.0, 9.932, 0.0], [6.02, 8.514, 0.0], [6.02, 2.838, 0.0], [2.007, 8.514, 0.0], [2.007, 2.838, 0.0], [6.02, 7.095, 2.007], [6.02, 1.419, 2.007], [2.007, 7.095, 2.007], [2.007, 1.419, 2.007], [0.0, 0.0, 2.007], [0.0, 5.676, 2.007], [4.013, 0.0, 2.007], [4.013, 5.676, 2.007], [0.0, 9.932, 4.013], [0.0, 4.257, 4.013], [4.013, 9.932, 4.013], [4.013, 4.257, 4.013], [2.007, 2.838, 4.013], [2.007, 8.514, 4.013], [6.02, 2.838, 4.013], [6.02, 8.514, 4.013], [2.007, 1.419, 6.02], [2.007, 7.095, 6.02], [6.02, 1.419, 6.02], [6.02, 7.095, 6.02], [4.013, 5.676, 6.02], [4.013, 0.0, 6.02], [0.0, 5.676, 6.02], [0.0, 0.0, 6.02], [8.014, 4.205, 7.992], [4.01, 4.215, 7.999], [5.992, 8.589, 7.997], [2.036, 8.519, 8.021], [0.028, 9.936, 8.025], [6.009, 2.783, 8.057], [3.994, 10.012, 8.089], [2.008, 2.783, 8.093], [7.934, 5.792, 9.839], [5.935, 7.195, 9.984], [2.022, 7.023, 9.978], [4.068, 5.608, 9.995], [6.11, 1.364, 10.08], [0.04, 11.26, 10.092], [4.031, 11.356, 10.218], [1.999, 1.467, 10.236], [7.756, 4.735, 11.969], [4.378, 4.226, 12.022], [1.957, 8.3, 12.034], [7.872, 9.892, 12.147], [5.94, 8.183, 12.254], [3.911, 9.928, 12.245], [1.933, 3.051, 12.202], [6.261, 2.559, 12.201], [6.068, 5.809, 14.134], [3.879, 8.044, 14.168], [0.124, 3.515, 14.164], [1.716, 9.906, 14.237], [7.27, 0.519, 14.24], [2.999, 4.437, 14.264], [4.189, 6.069, 14.988], [0.57, 1.79, 15.19], [7.144, 6.994, 15.377], [6.38, 4.003, 15.207], [5.004, 9.093, 15.412], [1.328, 4.959, 15.3], [2.76, 11.206, 15.376], [2.053, 8.132, 15.32], [7.882, 10.096, 15.21], [5.693, 0.842, 15.401], [3.528, 2.913, 15.374], [3.952, 1.2, 16.431], [0.273, 8.439, 16.485], [6.222, 10.404, 16.524], [2.614, 6.378, 16.498], [1.658, 3.114, 16.51], [7.661, 5.233, 16.507], [0.941, 0.195, 16.518], [4.731, 4.421, 16.513], [6.894, 2.34, 16.536], [5.347, 7.273, 16.547], [3.24, 9.473, 16.586], [1.542, 9.854, 17.893], [6.525, 8.598, 17.829], [3.68, 7.814, 17.925], [2.17, 1.448, 17.864], [7.305, 0.595, 17.917], [4.47, 10.796, 17.808], [2.9, 4.516, 17.804], [0.116, 3.618, 17.953], [5.198, 2.697, 17.823], [0.809, 6.688, 17.689], [5.998, 5.647, 17.946], [0.538, 1.935, 19.298], [5.47, 0.871, 19.084], [2.839, 11.2, 19.234], [1.268, 5.139, 19.17], [6.448, 3.899, 19.262], [3.42, 2.76, 19.089], [1.856, 7.983, 19.129], [7.238, 7.068, 19.204], [4.085, 5.995, 18.97], [7.749, 10.04, 19.008], [4.933, 9.178, 19.262], [0.961, 0.059, 20.305], [6.195, 10.625, 20.427], [3.069, 9.351, 20.392], [1.808, 3.396, 20.447], [6.722, 2.102, 20.454], [3.938, 1.272, 20.598], [2.554, 6.374, 20.494], [7.526, 5.299, 20.495], [4.599, 4.259, 20.298], [0.284, 8.572, 20.514], [5.359, 7.277, 20.304], [-0.024, 3.501, 21.651], [5.15, 2.71, 21.838], [2.067, 1.527, 21.656], [0.722, 6.728, 21.568], [5.707, 5.606, 21.715], [3.086, 4.66, 21.814], [1.511, 9.931, 21.82], [6.438, 8.77, 21.598], [3.763, 7.785, 21.72], [7.438, 0.554, 21.777], [4.368, 10.738, 21.624], [0.488, 1.965, 23.129], [5.586, 0.794, 22.945], [2.79, 11.296, 23.003], [1.179, 5.026, 22.916], [6.443, 4.107, 23.071], [3.284, 2.851, 22.996], [1.907, 8.051, 22.961], [7.015, 7.068, 22.93], [4.132, 6.129, 23.155], [7.707, 10.059, 22.973], [4.841, 9.09, 23.081]]}, "structure_relaxed_in_r2scan": {"lattice_angstrom": [[8.027, 0.0, 0.0], [0.0, 11.351, 0.0], [-1.576, 0.742, 40.859]], "species": ["Nb", "Nb", "Nb", "Nb", "Nb", "Nb", "Nb", "Nb", "Nb", "Nb", "Nb", "N", "N", "N", "N", "N", "N", "N", "N", "N", "N", "N", "Nb", "Nb", "Nb", "Nb", "Nb", "Nb", "Ge", "Ge", "Ge", "Ge", "Ge", "Ge", "Ge", "Ge", "Ge", "Ge", "Ge", "Ge", "Ge", "Ge", "Ge", "Ge", "Ge", "Ge", "Ge", "Ge", "Ge", "Ge", "Ge", "Ge", "Ge", "Ge", "Ge", "Ge", "Ge", "Ge", "Ge", "Ge", "Ge", "Ge", "Ge", "Ge", "Ge", "Ge", "Ge", "Ge", "Ge", "Ge", "Ge", "Ge", "Ge", "Ge", "Ge", "Ge", "Ge", "Ge", "Ge", "Ge", "Ge", "Ge", "Ge", "Ge", "Ge", "Ge", "Ge", "Ge", "Ge", "Ge", "Ge", "Ge", "Ge", "Ge", "Ge", "Ge", "Ge", "Ge", "Ge", "Ge", "Ge", "Ge", "Ge", "Ge", "Ge", "Ge", "Ge", "Ge", "Ge", "Ge", "Ge", "Ge", "Ge", "Ge", "Ge", "Ge", "Ge", "Ge", "Ge", "Ge", "Ge", "Ge", "Ge", "Ge", "Ge", "Ge", "Ge", "Ge", "Ge", "Ge", "Ge", "Ge", "Ge", "Nb", "Nb", "Nb", "Nb", "Nb", "Nb", "N", "N", "N", "N", "N", "N", "N", "N", "N", "N", "N", "Nb", "Nb", "Nb", "Nb", "Nb", "Nb", "Nb", "Nb", "Nb", "Nb", "Nb", "N", "N", "N", "N", "N", "N", "N", "N", "N", "N", "N", "Nb", "Nb", "Nb", "Nb", "Nb", "Nb", "Nb", "Nb", "Nb", "Nb", "Nb", "N", "N", "N", "N", "N", "N", "N", "N", "N", "N", "N", "Nb", "Nb", "Nb", "Nb", "Nb", "Nb", "Nb", "Nb", "Nb", "Nb", "Nb", "N", "N", "N", "N", "N", "N", "N", "N", "N", "N", "N"], "cartesian_positions_angstrom": [[6.286, 3.663, -16.74], [2.744, 10.833, -16.65], [1.917, 7.866, -16.495], [7.792, 9.82, -16.529], [0.429, 1.601, -16.606], [3.35, 2.78, -16.496], [5.623, 0.569, -16.449], [1.388, 4.844, -16.444], [7.134, 6.895, -16.358], [4.056, 5.63, -16.504], [4.806, 8.89, -16.655], [6.031, 10.257, -15.603], [1.619, 2.979, -15.425], [0.931, 11.22, -15.535], [3.856, 0.971, -15.329], [5.277, 7.083, -15.407], [3.214, 9.25, -15.298], [7.545, 5.014, -15.273], [4.682, 4.09, -15.27], [6.837, 1.976, -15.297], [0.118, 8.329, -15.121], [2.428, 6.105, -15.111], [5.128, 2.424, -14.278], [1.486, 9.727, -14.253], [0.042, 3.336, -14.163], [0.619, 6.628, -14.092], [3.606, 7.48, -14.219], [5.87, 5.57, -13.951], [3.175, 0.558, -13.501], [2.18, 2.765, -12.423], [6.111, 7.925, -12.325], [7.864, 9.794, -12.187], [4.129, 9.838, -12.28], [3.99, 4.613, -12.221], [7.924, 4.952, -12.062], [6.205, 3.091, -12.008], [1.939, 8.137, -12.059], [2.022, 1.437, -10.24], [8.042, 11.281, -10.171], [4.022, 11.311, -10.178], [6.065, 1.439, -10.098], [5.941, 7.116, -9.987], [4.007, 5.605, -9.961], [2.042, 7.075, -9.87], [7.995, 5.784, -9.81], [2.011, 2.751, -8.099], [8.019, 9.98, -8.057], [4.032, 10.005, -8.056], [6.017, 2.791, -8.033], [6.005, 8.558, -8.019], [4.0, 4.19, -7.991], [0.011, 4.185, -7.984], [2.024, 8.596, -7.98], [6.02, 7.095, -6.02], [6.02, 1.419, -6.02], [2.007, 7.095, -6.02], [2.007, 1.419, -6.02], [0.0, 0.0, -6.02], [0.0, 5.676, -6.02], [4.013, 0.0, -6.02], [4.013, 5.676, -6.02], [0.0, 9.932, -4.013], [0.0, 4.257, -4.013], [4.013, 9.932, -4.013], [4.013, 4.257, -4.013], [2.007, 2.838, -4.013], [2.007, 8.514, -4.013], [6.02, 2.838, -4.013], [6.02, 8.514, -4.013], [2.007, 1.419, -2.007], [2.007, 7.095, -2.007], [6.02, 1.419, -2.007], [6.02, 7.095, -2.007], [4.013, 5.676, -2.007], [4.013, 0.0, -2.007], [0.0, 5.676, -2.007], [0.0, 0.0, -2.007], [4.013, 4.257, 0.0], [4.013, 9.932, 0.0], [0.0, 4.257, 0.0], [0.0, 9.932, 0.0], [6.02, 8.514, 0.0], [6.02, 2.838, 0.0], [2.007, 8.514, 0.0], [2.007, 2.838, 0.0], [6.02, 7.095, 2.007], [6.02, 1.419, 2.007], [2.007, 7.095, 2.007], [2.007, 1.419, 2.007], [0.0, 0.0, 2.007], [0.0, 5.676, 2.007], [4.013, 0.0, 2.007], [4.013, 5.676, 2.007], [0.0, 9.932, 4.013], [0.0, 4.257, 4.013], [4.013, 9.932, 4.013], [4.013, 4.257, 4.013], [2.007, 2.838, 4.013], [2.007, 8.514, 4.013], [6.02, 2.838, 4.013], [6.02, 8.514, 4.013], [2.007, 1.419, 6.02], [2.007, 7.095, 6.02], [6.02, 1.419, 6.02], [6.02, 7.095, 6.02], [4.013, 5.676, 6.02], [4.013, 0.0, 6.02], [0.0, 5.676, 6.02], [0.0, 0.0, 6.02], [7.992, 4.216, 7.991], [4.01, 4.22, 8.01], [5.982, 8.596, 7.99], [2.046, 8.501, 8.021], [0.039, 9.916, 8.018], [6.003, 2.78, 8.057], [3.986, 10.014, 8.072], [1.991, 2.811, 8.063], [7.919, 5.814, 9.832], [5.924, 7.236, 9.997], [2.032, 7.016, 9.989], [4.088, 5.598, 10.02], [6.134, 1.339, 10.072], [0.05, 11.217, 10.092], [4.023, 11.381, 10.177], [1.982, 1.478, 10.167], [7.602, 4.799, 11.975], [4.467, 4.23, 12.059], [1.894, 8.157, 12.113], [7.889, 9.873, 12.174], [5.828, 8.28, 12.249], [3.719, 10.011, 12.219], [1.847, 3.064, 12.141], [6.335, 2.495, 12.228], [6.001, 5.745, 14.198], [3.818, 8.047, 14.178], [0.174, 3.56, 14.114], [1.828, 9.967, 14.194], [7.358, 0.614, 14.265], [2.988, 4.446, 14.226], [4.166, 6.079, 15.091], [0.666, 1.85, 15.168], [7.19, 7.072, 15.139], [6.431, 3.992, 15.321], [5.063, 9.142, 15.28], [1.362, 5.005, 15.3], [2.79, 11.313, 15.302], [2.084, 8.219, 15.386], [8.001, 10.265, 15.348], [5.738, 0.927, 15.315], [3.561, 3.031, 15.412], [4.016, 1.148, 16.351], [0.171, 8.327, 16.178], [6.077, 10.4, 16.398], [2.635, 6.423, 16.605], [1.66, 3.17, 16.514], [7.723, 5.35, 16.47], [1.037, 0.341, 16.616], [4.738, 4.491, 16.594], [6.946, 2.331, 16.537], [5.423, 7.332, 16.51], [3.318, 9.607, 16.575], [1.63, 9.983, 17.911], [6.708, 8.757, 17.725], [3.812, 7.908, 17.882], [2.367, 1.552, 17.795], [7.352, 0.6, 17.906], [4.569, 10.905, 17.86], [2.932, 4.55, 17.795], [0.101, 3.718, 17.961], [5.244, 2.769, 17.874], [0.85, 6.899, 17.627], [6.06, 5.775, 17.928], [0.715, 1.985, 19.162], [5.536, 0.988, 19.108], [2.906, 11.335, 19.237], [1.38, 5.258, 19.088], [6.395, 4.091, 19.28], [3.443, 2.828, 19.137], [1.975, 8.099, 19.091], [7.349, 7.18, 19.16], [4.116, 6.067, 18.989], [7.818, 10.15, 19.088], [5.162, 9.211, 19.234], [1.064, 0.142, 20.337], [6.295, 10.751, 20.444], [3.253, 9.505, 20.289], [1.825, 3.519, 20.435], [6.896, 2.277, 20.336], [4.068, 1.374, 20.632], [2.571, 6.498, 20.523], [7.693, 5.399, 20.44], [4.618, 4.383, 20.384], [0.418, 8.671, 20.512], [5.424, 7.372, 20.334], [0.05, 3.587, 21.693], [5.306, 2.798, 21.824], [2.192, 1.672, 21.605], [0.733, 6.868, 21.608], [5.917, 5.714, 21.67], [3.145, 4.763, 21.843], [1.718, 9.983, 21.838], [6.531, 8.886, 21.614], [3.81, 7.996, 21.725], [7.57, 0.768, 21.709], [4.525, 10.849, 21.647], [0.668, 2.063, 23.121], [5.726, 0.912, 22.94], [2.947, 11.465, 22.954], [1.282, 5.139, 22.884], [6.585, 4.259, 23.082], [3.45, 2.957, 22.993], [1.983, 8.082, 22.977], [7.105, 7.171, 23.004], [4.29, 6.282, 23.038], [7.869, 10.249, 22.912], [4.997, 9.201, 23.099]]}}, {"contact_face": "(111)", "contact_strains_percent": [5.1, -3.5], "area_angstrom2": 68.3, "formula": "Ge78N40Nb40", "electron_barrier_eV": 0.77, "hole_barrier_eV": -0.12, "interface_energy_J_per_m2": 1.43, "k_mesh": [6, 2, 1], "largest_force_eV_per_angstrom": 0.174, "relaxation_settled": true, "thickest_mixed_layer_angstrom": 0.0, "contact_atoms": 80, "contact_atoms_over_3.6_angstrom_from_the_semiconductors": 60, "structure_from_the_learned_potential": {"lattice_angstrom": [[0.0, 5.676, 0.0], [-12.04, 0.0, 0.0], [3.892, -2.57, 40.623]], "species": ["Nb", "Nb", "Nb", "Nb", "Nb", "Nb", "Nb", "Nb", "N", "N", "N", "N", "N", "N", "N", "N", "Nb", "Nb", "Nb", "Nb", "Ge", "Ge", "Ge", "Ge", "Ge", "Ge", "Ge", "Ge", "Ge", "Ge", "Ge", "Ge", "Ge", "Ge", "Ge", "Ge", "Ge", "Ge", "Ge", "Ge", "Ge", "Ge", "Ge", "Ge", "Ge", "Ge", "Ge", "Ge", "Ge", "Ge", "Ge", "Ge", "Ge", "Ge", "Ge", "Ge", "Ge", "Ge", "Ge", "Ge", "Ge", "Ge", "Ge", "Ge", "Ge", "Ge", "Ge", "Ge", "Ge", "Ge", "Ge", "Ge", "Ge", "Ge", "Ge", "Ge", "Ge", "Ge", "Ge", "Ge", "Ge", "Ge", "Ge", "Ge", "Ge", "Ge", "Ge", "Ge", "Ge", "Ge", "Ge", "Ge", "Ge", "Ge", "Ge", "Ge", "Ge", "Ge", "Nb", "Nb", "Nb", "Nb", "N", "N", "N", "N", "N", "N", "N", "N", "Nb", "Nb", "Nb", "Nb", "Nb", "Nb", "Nb", "Nb", "N", "N", "N", "N", "N", "N", "N", "N", "Nb", "Nb", "Nb", "Nb", "Nb", "Nb", "Nb", "Nb", "N", "N", "N", "N", "N", "N", "N", "N", "Nb", "Nb", "Nb", "Nb", "Nb", "Nb", "Nb", "Nb", "N", "N", "N", "N", "N", "N", "N", "N"], "cartesian_positions_angstrom": [[-7.849, 2.01, -16.643], [-6.506, 4.803, -16.532], [-3.302, 4.864, -16.462], [-0.355, 4.857, -16.393], [-11.015, 1.928, -16.359], [-1.942, 1.793, -16.326], [-4.867, 1.703, -16.353], [-9.419, 4.516, -16.343], [-6.408, 2.913, -15.48], [-7.916, 0.115, -15.448], [-3.456, 2.912, -15.237], [-4.954, 5.697, -15.294], [-9.352, 2.823, -15.278], [-0.411, 2.922, -15.183], [-10.828, 0.048, -15.147], [-1.935, 0.112, -15.02], [-5.049, 3.864, -14.358], [-9.264, 1.042, -14.291], [-1.91, 3.906, -14.155], [-0.347, 1.033, -14.062], [-8.239, 4.474, -12.35], [-10.164, 2.716, -12.202], [-12.007, 4.47, -12.162], [-6.13, 2.944, -12.134], [-3.781, 4.174, -12.014], [-1.777, 2.515, -11.959], [-6.078, 1.431, -10.172], [-8.096, 5.642, -10.154], [-4.005, 0.019, -10.086], [-10.045, 1.479, -10.066], [-11.984, 5.635, -9.989], [-1.944, 1.345, -9.88], [-6.037, 2.81, -8.083], [-8.021, 4.29, -8.075], [-4.046, 4.276, -8.051], [-10.002, 2.827, -8.027], [-12.002, 4.234, -7.999], [-2.011, 2.878, -7.987], [-2.007, 1.419, -6.02], [-10.033, 1.419, -6.02], [-6.02, 1.419, -6.02], [0.0, 0.0, -6.02], [-8.027, 0.0, -6.02], [-4.013, 0.0, -6.02], [0.0, 4.257, -4.013], [-8.027, 4.257, -4.013], [-4.013, 4.257, -4.013], [-10.033, 2.838, -4.013], [-6.02, 2.838, -4.013], [-2.007, 2.838, -4.013], [-10.033, 1.419, -2.007], [-6.02, 1.419, -2.007], [-2.007, 1.419, -2.007], [-8.027, 0.0, -2.007], [-4.013, 0.0, -2.007], [0.0, 0.0, -2.007], [-8.027, 4.257, 0.0], [-4.013, 4.257, 0.0], [0.0, 4.257, 0.0], [-6.02, 2.838, 0.0], [-2.007, 2.838, 0.0], [-10.033, 2.838, 0.0], [-6.02, 1.419, 2.007], [-2.007, 1.419, 2.007], [-10.033, 1.419, 2.007], [-4.013, 0.0, 2.007], [0.0, 0.0, 2.007], [-8.027, 0.0, 2.007], [-4.013, 4.257, 4.013], [0.0, 4.257, 4.013], [-8.027, 4.257, 4.013], [-2.007, 2.838, 4.013], [-10.033, 2.838, 4.013], [-6.02, 2.838, 4.013], [-2.007, 1.419, 6.02], [-10.033, 1.419, 6.02], [-6.02, 1.419, 6.02], [0.0, 0.0, 6.02], [-8.027, 0.0, 6.02], [-4.013, 0.0, 6.02], [-4.014, 4.215, 7.976], [-1.981, 2.84, 8.03], [-6.049, 2.844, 8.024], [-10.037, 2.812, 8.048], [-12.022, 4.283, 8.071], [-8.05, 4.282, 8.065], [-4.016, 0.021, 9.906], [-2.01, 1.433, 10.038], [-6.023, 1.434, 10.028], [-10.039, 1.404, 10.088], [-0.041, 5.63, 10.162], [-7.994, 5.637, 10.146], [-10.035, 3.088, 11.884], [-4.024, 4.434, 11.966], [-2.018, 2.586, 12.209], [-6.021, 2.593, 12.192], [-0.252, 4.415, 12.357], [-7.79, 4.417, 12.33], [-5.734, 0.211, 14.094], [-2.332, 0.223, 14.114], [-4.023, 3.139, 14.18], [-10.079, 3.041, 14.434], [-4.048, 1.159, 14.932], [-5.568, 4.034, 15.215], [-2.48, 4.01, 15.212], [-10.06, 1.239, 15.308], [-0.996, 1.122, 15.316], [-7.076, 1.132, 15.259], [-11.514, 3.912, 15.458], [-8.616, 3.91, 15.413], [-10.04, 5.209, 16.427], [-5.472, 2.07, 16.458], [-2.621, 2.069, 16.447], [-0.999, 4.926, 16.392], [-7.127, 4.936, 16.36], [-4.01, 5.126, 16.353], [-11.663, 1.973, 16.599], [-8.418, 1.958, 16.543], [-4.035, 3.292, 17.73], [-2.486, 0.245, 17.804], [-6.968, 3.122, 17.673], [-5.579, 0.154, 17.737], [-10.042, 2.975, 17.868], [-8.546, 0.119, 17.878], [-1.146, 3.065, 17.726], [-11.562, 0.055, 17.839], [-6.99, 1.316, 18.964], [-5.602, 3.963, 19.117], [-10.111, 1.115, 19.109], [-8.438, 3.891, 19.128], [-0.9, 1.284, 19.038], [-11.659, 3.888, 19.096], [-4.104, 1.328, 18.87], [-2.494, 4.013, 19.14], [-5.515, 2.098, 20.382], [-4.066, 5.145, 20.146], [-8.538, 2.064, 20.308], [-7.04, 5.145, 20.317], [-11.481, 2.2, 20.414], [-10.043, 4.785, 20.324], [-2.57, 2.044, 20.272], [-1.002, 5.139, 20.324], [-8.669, 0.324, 21.545], [-7.042, 3.186, 21.481], [-11.452, 0.367, 21.524], [-9.94, 2.978, 21.728], [-2.605, 0.215, 21.605], [-1.079, 3.161, 21.421], [-5.433, 0.206, 21.637], [-4.006, 3.291, 21.477], [-7.048, 1.245, 22.864], [-5.6, 4.069, 22.847], [-10.003, 1.137, 23.007], [-8.549, 4.143, 22.88], [-0.989, 1.336, 22.767], [-11.552, 4.105, 22.794], [-4.077, 1.397, 22.758], [-2.431, 4.072, 22.823]]}, "structure_relaxed_in_r2scan": {"lattice_angstrom": [[0.0, 5.676, 0.0], [-12.04, 0.0, 0.0], [4.019, -2.743, 40.626]], "species": ["Nb", "Nb", "Nb", "Nb", "Nb", "Nb", "Nb", "Nb", "N", "N", "N", "N", "N", "N", "N", "N", "Nb", "Nb", "Nb", "Nb", "Ge", "Ge", "Ge", "Ge", "Ge", "Ge", "Ge", "Ge", "Ge", "Ge", "Ge", "Ge", "Ge", "Ge", "Ge", "Ge", "Ge", "Ge", "Ge", "Ge", "Ge", "Ge", "Ge", "Ge", "Ge", "Ge", "Ge", "Ge", "Ge", "Ge", "Ge", "Ge", "Ge", "Ge", "Ge", "Ge", "Ge", "Ge", "Ge", "Ge", "Ge", "Ge", "Ge", "Ge", "Ge", "Ge", "Ge", "Ge", "Ge", "Ge", "Ge", "Ge", "Ge", "Ge", "Ge", "Ge", "Ge", "Ge", "Ge", "Ge", "Ge", "Ge", "Ge", "Ge", "Ge", "Ge", "Ge", "Ge", "Ge", "Ge", "Ge", "Ge", "Ge", "Ge", "Ge", "Ge", "Ge", "Ge", "Nb", "Nb", "Nb", "Nb", "N", "N", "N", "N", "N", "N", "N", "N", "Nb", "Nb", "Nb", "Nb", "Nb", "Nb", "Nb", "Nb", "N", "N", "N", "N", "N", "N", "N", "N", "Nb", "Nb", "Nb", "Nb", "Nb", "Nb", "Nb", "Nb", "N", "N", "N", "N", "N", "N", "N", "N", "Nb", "Nb", "Nb", "Nb", "Nb", "Nb", "Nb", "Nb", "N", "N", "N", "N", "N", "N", "N", "N"], "cartesian_positions_angstrom": [[-7.967, 2.0, -16.672], [-6.604, 4.754, -16.549], [-3.419, 4.702, -16.421], [-0.359, 4.644, -16.317], [-11.061, 1.942, -16.447], [-2.146, 2.013, -16.47], [-5.029, 1.572, -16.262], [-9.545, 4.492, -16.336], [-6.508, 2.89, -15.518], [-8.0, 0.087, -15.462], [-3.618, 2.819, -15.217], [-5.055, 5.627, -15.236], [-9.452, 2.845, -15.272], [-0.52, 2.83, -15.184], [-10.947, 0.045, -15.168], [-1.961, 0.043, -15.22], [-5.144, 3.81, -14.314], [-9.358, 1.048, -14.352], [-2.067, 3.833, -14.078], [-0.541, 0.945, -14.134], [-8.238, 4.539, -12.344], [-10.133, 2.74, -12.238], [-12.051, 4.473, -12.224], [-6.156, 2.894, -12.123], [-3.785, 4.249, -12.029], [-1.761, 2.43, -11.979], [-6.086, 1.442, -10.114], [-8.106, 5.658, -10.136], [-4.02, -0.002, -10.05], [-10.068, 1.492, -10.082], [-11.994, 5.612, -10.014], [-1.959, 1.325, -9.861], [-6.05, 2.82, -8.053], [-8.04, 4.289, -8.067], [-4.051, 4.255, -8.03], [-10.02, 2.82, -8.026], [-12.006, 4.236, -8.001], [-2.008, 2.879, -7.984], [-2.007, 1.419, -6.02], [-10.033, 1.419, -6.02], [-6.02, 1.419, -6.02], [0.0, 0.0, -6.02], [-8.027, 0.0, -6.02], [-4.013, 0.0, -6.02], [0.0, 4.257, -4.013], [-8.027, 4.257, -4.013], [-4.013, 4.257, -4.013], [-10.033, 2.838, -4.013], [-6.02, 2.838, -4.013], [-2.007, 2.838, -4.013], [-10.033, 1.419, -2.007], [-6.02, 1.419, -2.007], [-2.007, 1.419, -2.007], [-8.027, 0.0, -2.007], [-4.013, 0.0, -2.007], [0.0, 0.0, -2.007], [-8.027, 4.257, 0.0], [-4.013, 4.257, 0.0], [0.0, 4.257, 0.0], [-6.02, 2.838, 0.0], [-2.007, 2.838, 0.0], [-10.033, 2.838, 0.0], [-6.02, 1.419, 2.007], [-2.007, 1.419, 2.007], [-10.033, 1.419, 2.007], [-4.013, 0.0, 2.007], [0.0, 0.0, 2.007], [-8.027, 0.0, 2.007], [-4.013, 4.257, 4.013], [0.0, 4.257, 4.013], [-8.027, 4.257, 4.013], [-2.007, 2.838, 4.013], [-10.033, 2.838, 4.013], [-6.02, 2.838, 4.013], [-2.007, 1.419, 6.02], [-10.033, 1.419, 6.02], [-6.02, 1.419, 6.02], [0.0, 0.0, 6.02], [-8.027, 0.0, 6.02], [-4.013, 0.0, 6.02], [-4.014, 4.21, 7.967], [-1.978, 2.85, 8.016], [-6.049, 2.851, 8.015], [-10.034, 2.818, 8.04], [-12.016, 4.289, 8.065], [-8.051, 4.288, 8.064], [-4.014, 0.032, 9.874], [-2.018, 1.444, 10.021], [-6.01, 1.447, 10.021], [-10.034, 1.423, 10.084], [-0.047, 5.644, 10.143], [-7.98, 5.645, 10.141], [-10.034, 3.095, 11.92], [-4.004, 4.51, 11.982], [-2.0, 2.564, 12.209], [-6.04, 2.563, 12.211], [-0.304, 4.453, 12.344], [-7.736, 4.456, 12.344], [-5.735, 0.315, 14.141], [-2.31, 0.288, 14.141], [-4.018, 3.157, 14.13], [-10.04, 3.024, 14.436], [-4.04, 1.243, 15.052], [-5.547, 4.034, 15.191], [-2.467, 4.013, 15.164], [-10.039, 1.241, 15.336], [-0.941, 1.188, 15.237], [-7.073, 1.214, 15.242], [-11.491, 3.96, 15.42], [-8.589, 3.964, 15.421], [-10.036, 5.257, 16.398], [-5.525, 2.169, 16.551], [-2.502, 2.166, 16.47], [-0.951, 4.942, 16.336], [-7.112, 4.97, 16.341], [-3.992, 5.146, 16.293], [-11.725, 2.037, 16.545], [-8.362, 2.034, 16.55], [-3.981, 3.319, 17.671], [-2.5, 0.304, 17.744], [-6.973, 3.232, 17.741], [-5.536, 0.218, 17.744], [-10.052, 2.981, 17.81], [-8.517, 0.15, 17.831], [-1.102, 3.206, 17.758], [-11.544, 0.169, 17.817], [-7.035, 1.296, 19.022], [-5.476, 3.871, 19.116], [-9.996, 1.223, 19.058], [-8.494, 3.786, 19.138], [-0.927, 1.29, 18.996], [-11.614, 3.776, 19.138], [-4.087, 1.379, 18.895], [-2.555, 3.948, 19.194], [-5.54, 2.012, 20.424], [-4.047, 5.129, 20.104], [-8.542, 1.944, 20.502], [-7.011, 5.026, 20.188], [-11.446, 1.924, 20.461], [-10.051, 4.915, 20.1], [-2.524, 1.991, 20.319], [-0.988, 5.068, 20.25], [-8.603, -0.037, 21.575], [-7.062, 3.17, 21.511], [-11.405, 0.019, 21.625], [-10.018, 3.182, 21.549], [-2.579, 0.071, 21.576], [-0.964, 3.056, 21.401], [-5.452, 0.047, 21.579], [-4.013, 3.166, 21.46], [-7.005, 1.063, 22.812], [-5.557, 3.898, 22.866], [-9.925, 1.122, 22.887], [-8.581, 3.81, 23.009], [-0.974, 1.18, 22.758], [-11.603, 3.841, 22.922], [-4.072, 1.242, 22.733], [-2.394, 3.916, 22.806]]}}], "notes_on_the_results": {"notes": ["the relaxation of cell 3 stopped before it had settled, so those values aren't a fully relaxed interface's", "at this strain the contact's ideal crystal is unstable, and distorts in the cell as it does in the bulk; the interface energy is rough, since a thin film needn't distort just as that bulk does, and each 0.03 eV an atom between them is worth about 0.3 J/m², or 20% of the interface energy", "at hole barriers under 0.02 eV the Fermi level is inside r²SCAN's own valence band, whose holes may hold the barrier up", "the search could add or remove atoms at the chemical potentials given, as if from a reservoir, and the interface energy includes what that gained; had the two crystals been their only source, with pure elements left over, the same cells would give 1.45 J/m², or less if those elements reacted in turn"]}, "run_times": ["structure search with the learned potential PET-MAD, 7 runs (96 to 274 atoms): 485 to 1,118 s each on 16 vCPUs (AMD EPYC).", "r²SCAN relaxation in our DFT code, 2 runs (216 to 274 atoms): 640 to 1,316 s each on 60 vCPUs (AMD EPYC).", "r²SCAN single point in our DFT code (274 atoms): 710 s on 60 vCPUs (AMD EPYC).", "r²SCAN relaxation in our DFT code, 2 runs (158 to 212 atoms): 910 to 1,291 s each on 16 vCPUs (AMD EPYC, Intel Xeon).", "r²SCAN single point in our DFT code, 2 runs (212 to 216 atoms): 112 to 271 s each on 60 vCPUs (AMD EPYC).", "r²SCAN single point in our DFT code (158 atoms): 193 s on 16 vCPUs (AMD EPYC).", "relaxation of the strained bulk contact with the learned potential PET-MAD, 4 runs (2 atoms): 13 to 15 s each on 4 vCPUs (AMD EPYC).", "relaxations of a shaken bulk supercell with the learned potential PET-MAD, 4 runs (64 to 96 atoms): 35 to 62 s each on 16 vCPUs (AMD EPYC, Intel Xeon).", "r²SCAN relaxation of a bulk supercell of the contact in our DFT code, 4 runs (64 to 96 atoms): 86 to 233 s each on 16 vCPUs (AMD EPYC, Intel Xeon).", "r²SCAN single point of a bulk supercell of the contact in our DFT code, 8 runs (64 to 96 atoms): 50 to 216 s each on 16 vCPUs (AMD EPYC, Intel Xeon).", "r²SCAN single points of the bulk references in our DFT code (2 atoms): 8 s on 16 vCPUs (Intel Xeon)."]}